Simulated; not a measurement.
{"step": "AlClI3* → AlClI2* + I*", "face": "D0₂₃-ZrAl₃(110)", "about": "Part of a network of reactions for the thermal atomic layer deposition of ZrAl3 on itself. The slab was cut from the crystal at rev-vdW-DF2's lattice (a = 4.007, c = 17.296 Å), and is 8.6 Å thick, with its lowest 57% of atoms held and Al outermost. In rev-vdW-DF2 it had the lowest surface energy of 26 endings of 5 low-index faces that aren't polar, each in its smallest cell, at chemical potentials midway between those of the film's equilibria with its two neighbouring solids. In rev-vdW-DF2's tests of this slab with Cl, CO and an adatom, a finer k-mesh than the energies' moved an energy of adsorption by up to 0.03 eV (1.9%), a wider cell (where the site was the same) by 0.01 eV (0.7%), and more held layers by 0.05 eV (3.6%), where the percentages are of those energies' mean size. The film is taken to be this form of the crystal, though it may grow in another, or be amorphous.", "method": "Plane-wave PAW DFT in our DFT code. rev-vdW-DF2 made the structures and vibrations, from starts that learned potentials proposed, and r²SCAN+rVV10, optB88-vdW and RPBE are single points on those structures. optB88-vdW is close kin to rev-vdW-DF2, so their agreement shows little, and RPBE has no dispersion, so it binds large fragments too weakly. A star marks what is adsorbed. Each fragment is alone in its cell on a clean face, where a film that grows is crowded and rough. Energies are electronic, with no zero-point energy unless they say so. The slab is Al66Zr18, with its lowest 48 atoms held, in a cell of 1.47 nm² by 25 Å, with a dipole correction. Its k-mesh is 2×2 shifted for structures and 3×3 shifted for energies, which are extrapolated from a Gaussian smearing of 0.2 eV. Each energy had a search for lower electronic states. rev-vdW-DF2's also tested for a magnet, and the other methods have spin only where it found one. Wavenumbers are with the slab held still, so by the reduced mass the stretch of a bond to one of its atoms is too low, by up to about half where that atom is much the lighter. Reactants and products are each at their lowest found, and apart, from runs that aren't among those timed here. Atoms count as bonded within 1.22 times the sum of their covalent radii plus 0.1 Å, and hollows of different stacking aren't told apart.", "search": "The learned potential PET-MAD began 18 scans and 40 guesses with the bonds half made, and refined the lowest, which it also tried at 24 other places. Another learned potential climbed from 32 copies of the lowest tops. DFT tried 4 of the lowest paths, and a lower one may exist. Moves between sites and conformers are taken to be faster than the step. One calculator jumped between all these structures, which is the likely cause of any warning on its trajectory's energy.", "known_errors": ["Against 15 barriers of small molecules on Ru, Rh, Ir and NiAl, derived from measurements (three are those of functionals that match molecular beams, one of them RPBE), the mean absolute error was 0.41 eV (46% of the mean size) in rev-vdW-DF2, 0.50 (55%) in r²SCAN+rVV10, 0.35 (39%) in optB88-vdW and 0.16 (18%) in RPBE. On average rev-vdW-DF2 put the 7 from the gas 0.56 eV (77%) too low, the 5 splittings on the surface 0.29 eV (31%) too low and the 3 recombinations 0.28 eV (22%) too high. In rev-vdW-DF2, 29 differences between them of over 0.2 eV (0.87 on average) were 58% off, and 86% had the right sign. So rev-vdW-DF2 missed our pass mark (0.2 eV and 25%, with differences under 50% off and 85% right in sign). RPBE met it. Trends between faces are barely tested. No measured case had a halogen, a precursor or a large ligand, or was on Mo or a silicide.", "In all 26 whole reactions that were checked against tabulated enthalpies (of metal halides, carbonyls and RuO₄), all four methods put the way from the gaseous precursor to the film too far uphill, by a mean 1.6 to 1.9 eV a molecule (47% to 57% of the mean size). Their spread doesn't show this error, and how it's shared among the steps is unknown.", "A random 162 steps were searched again on PET-MAD alone, about three times as hard and from another seed. In rev-vdW-DF2 its top was over 0.1 eV lower (about 14% of a typical barrier) in 24, and that much higher in 11. Only 10 of the lower ones were converged saddles that lead to the products, and those were at most 0.5 eV lower.", "As a test of the program alone, VASP made r²SCAN+rVV10 single points on the same structures for 1099 steps of smaller fragments without spin. Its barriers differed from our DFT code's by a mean 0.004 eV (0.6% of their mean size), and by at most 0.03."], "outcome": "The top is a saddle that was converged on DFT's forces, with a negative curvature along its mode. DFT relaxations from its two sides gave the structures before and after it. Those could stop at 0.05 eV/Å, so either may be a shelf and no true minimum. The Al–I distance is already 3.45 Å in the minimum before this saddle, which is past what counts as a bond. ", "top_above_the_reactants_eV": {"r²SCAN+rVV10": 0.15, "optB88-vdW": 0.05, "RPBE": 0.24}, "reaction_energy_eV": {"rev-vdW-DF2": -1.31, "r²SCAN+rVV10": -1.36, "optB88-vdW": -1.16, "RPBE": -1.14, "range": "0.22 eV, 18% of their mean size (0.20 eV without RPBE)", "signs": "agree"}, "rates": {"about": "By transition-state theory, at kT/h over the highest in free energy of the top and the two sides, with no tunnelling, diffusion or count of equivalent paths. Where two fragments meet, a constant is per site, and is to be multiplied by both coverages. The adsorbate's atoms vibrate harmonically on a rigid slab, with imaginary modes and those under 50 cm⁻¹ raised to that, which understates the entropy of what is loosely bound.", "°C": [200, 300, 400], "forward": {"rev-vdW-DF2_zero_point_change_to_the_top_eV": -0.02, "rev-vdW-DF2_prefactor_over_the_top_at_300_°C_per_s": "3.3e+12", "log10_rate_constant_per_s": {"rev-vdW-DF2": [12.5, 12.5, 12.5], "r²SCAN+rVV10": [11.0, 11.3, 11.5], "optB88-vdW": [12.1, 12.2, 12.3], "RPBE": [10.1, 10.6, 10.9], "range": [2.4, 1.9, 1.6], "range_without_RPBE": [1.5, 1.2, 1.0]}}, "backward": {"rev-vdW-DF2_zero_point_change_to_the_top_eV": -0.01, "rev-vdW-DF2_prefactor_over_the_top_at_300_°C_per_s": "5.9e+12", "log10_rate_constant_per_s": {"rev-vdW-DF2": [-1.4, 1.1, 2.9], "r²SCAN+rVV10": [-3.2, -0.4, 1.5], "optB88-vdW": [-0.1, 2.2, 3.7], "RPBE": [-1.9, 0.6, 2.5], "range": [3.1, 2.6, 2.2], "range_without_RPBE": [3.1, 2.6, 2.2]}}}, "in_rev-vdW-DF2": {"apart": {"AlClI3*": "I to 1 Al (×3)", "AlClI2*": "Al to 4 Al and 1 Zr; Cl to 1 Al; I to 1 Al (×2)", "I*": "I to 2 Al"}, "along_the_path": {"before": {"eV_against_the_top_on_the_structures_mesh": -0.07, "parting_Al1–I4_Å": 3.45, "bonded": "Al to 1 Al; I to 1 Al; I to 1 Al and 1 Zr; I to 2 Al"}, "top": {"eV_against_the_top_on_the_structures_mesh": 0.0, "parting_Al1–I4_Å": 3.88, "bonded": "Al to 1 Al; I to 1 Al (×2); I to 2 Al"}, "after": {"eV_against_the_top_on_the_structures_mesh": -0.51, "parting_Al1–I4_Å": 5.89, "bonded": "Al to 1 Al; I to 1 Al; I to 2 Al (×2)"}}, "at_the_top": {"bonds_to_the_slab_Å": {"Al1–Al(s)": [2.6], "I3–Al(s)": [2.81], "I4–Al(s)": [2.63], "I5–Al(s)": [2.85, 2.91]}, "own_bonds_Å": {"Al1–Cl2": 2.14, "Al1–I3": 2.72, "Al1–I5": 2.98}, "bader_charge_e": -1.79, "bader_charges_e": {"Al1": 1.06, "Cl2": -0.81, "I3": -0.72, "I4": -0.64, "I5": -0.68}, "work_function_eV": {"clean": 4.21, "with_it": 4.86}, "largest_move_of_a_slab_atom_Å": 0.19, "wavenumbers_cm-1": "21i 28 32 40 45 57 64 70 72 90 108 115 170 235 485", "structure_Å": "Al1 0.00 0.00 2.27; Cl2 -0.47 -0.78 4.20; I3 2.41 1.21 2.61; I4 -3.77 -0.91 2.22; I5 -1.54 2.54 2.39; Al(s) 0.12 -1.02 -0.12; Al(s) 2.19 1.03 -0.18; Al(s) -5.00 -0.02 0.07; Al(s) -2.93 2.02 -0.04; Al(s) -0.83 4.03 -0.01"}}, "run_times": ["a search for a fragment's poses with the learned potential PET-MAD (89 atoms): 343 s on 16 vCPUs (AMD EPYC).", "a search for a step's saddles with the learned potential PET-MAD (89 atoms): 973 s on 16 vCPUs (Intel Xeon).", "rev-vdW-DF2 search for a saddle and its ends in our DFT code, with the learned potential PET-MAD choosing the steps, 6 runs (89 atoms): 200 to 539 s each on 16 vCPUs (AMD EPYC, Intel Xeon).", "rev-vdW-DF2 relaxation of a slab in our DFT code (84 atoms): 34 s on 16 vCPUs (Intel Xeon).", "rev-vdW-DF2 single point on a slab in our DFT code, with a search for lower electronic states, 3 runs (84 to 89 atoms): 63 to 272 s each on 16 vCPUs (AMD EPYC, Intel Xeon).", "r²SCAN+rVV10 single point on a slab in our DFT code, with a search for lower electronic states, 2 runs (84 to 89 atoms): 99 s each on 16 vCPUs (AMD EPYC).", "optB88-vdW single point on a slab in our DFT code, with a search for lower electronic states, 2 runs (84 to 89 atoms): 56 to 127 s each on 16 vCPUs (AMD EPYC, Intel Xeon).", "RPBE single point on a slab in our DFT code, with a search for lower electronic states, 2 runs (84 to 89 atoms): 31 to 33 s each on 16 vCPUs (AMD EPYC).", "searches for saddles and their ends with a learned potential, and not DFT (89 atoms): 17 s on one shared H100.", "rev-vdW-DF2 force constants of an adsorbate by finite differences in our DFT code (89 atoms): 695 s on 16 vCPUs (Intel Xeon)."]}